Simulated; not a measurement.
{"film": "amorphous In–Ga oxide (In:Ga = 3:1)", "defect": "one added H", "method": "Plane-wave PAW DFT in VASP 6.6.1, with the potentials In_d, Ga_d_GW, Zn, O and H, at 450 eV, in a periodic amorphous cell of about 72 metal atoms, made self-consistent at the one k-point (¼, ¼, ¼). Each run begins with a rough one in PBEsol, which in a charged cell gives a BRMIX warning, as it starts from neutral atoms. Every run is a single point at a structure that r²SCAN relaxed in our DFT code, in a cell that a learned potential had quenched. A defect's structure is a minimum from a search about one site. It needn't be the lowest there, nor its charge the stable one. The cell has one defect for about 100 O, and a uniform background cancels any charge. Its O are matched to the perfect film's by the least movement, which also names any vacant site, and a distance from the defect is from the nearest of that site and its H. r²SCAN and LAK are meta-GGAs, and HSE06 is a screened hybrid. A quadrupole coupling, as NMR sees it, is C_Q = eQV_zz/h, where V_zz is the largest principal value in size of the electric field gradient at the nucleus, with the atoms at rest and no spin. η is that tensor's asymmetry, from 0 to 1, and near 1 the sign of C_Q means little. Q is 2.85783 for ²H, −25.58 for ¹⁷O, 772 for ¹¹⁵In, 107 for ⁷¹Ga and 122 for ⁶⁷Zn, in mb (Pyykkö, Mol. Phys. 116, 1328, 2018), the last good to 8%. The cores are frozen, so their polarisation is left out. The atoms described are any H, any hydroxyl's O, the nearest metal to any H on metal and, where electrons are trapped, the nearby metal or pair of metals whose spheres gain most s electrons in r²SCAN. Beside an H, those must also match the metals that hold the electrons in our DFT code. If that leaves no O or no metal, the most changed one is added, which is that within 4 Å whose 1s level the defect moves most, up or down. In, Ga and Zn count as bonded to O within 2.65, 2.35 and 2.5 Å, and to H within 2.45, 2.2 and 2.25, and H to O within 1.3.", "film's_making": "The film is modelled by 8 cubic, periodic and stoichiometric cells of 180 atoms, with no surface and no hydrogen of their own. A learned potential cooled each from a melt, at 10 K/ps from 1,900 to 700 K, at no pressure. r²SCAN relaxed the cells to zero pressure, though a cube keeps a shear stress of about 1 GPa, and aged them: it put a vacancy (neutral, and +2) or a proton at each O, or a hydride beside each metal atom, relaxed, undid that and relaxed again, and kept any form that was over 0.04 eV lower with no O–O or metal–metal bond. A wider search can still find lower ones. A sputtered or ALD film isn't made so, and its structure may differ.", "known_errors": "Against PySCF's r²SCAN with all electrons in 11 small molecules, the gradients at In, Ga and Zn were on average 10 to 12% too small with the usual potentials, and 2 to 4% with semicore ones, which free the next s and p shells. With either they were about 4% too small at O, and 3% too large at H. In four cells of amorphous InGaZnO₄, semicore potentials raised In's by 10%, Ga's by 9% and Zn's by 4%. No value here is corrected for that. In five defects' cells with the usual potentials, a cutoff of 600 eV or four k-points moved an element's in r²SCAN by under 1% on average. No larger cell was tried, and no second code has repeated a film.", "lab_check": "Against seven measured couplings of Zn, Ga and O in crystalline oxides and hydroxides, r²SCAN's median miss was 20%, which misses our bar of 15%, LAK's 20% and HSE06's 18%. r²SCAN's were 20 to 26% too small at three Ga, 43% at the one Zn, and up to 17% too large at three O. With semicore potentials, which we tried afterwards, its median miss was 18%. We found none at In or H, or in a film.", "series": "Quadrupole couplings: added H atoms in amorphous In–Ga oxide (In:Ga = 3:1)", "cell": {"name": "cell 8, site 176", "atoms_with_no_defect": "In54 Ga18 O108", "side_Å": 13.25, "film's_density_g/cm³": 6.51}, "charge": "−1", "hydrogen_is": "H on metal", "atoms_within_4_Å_of_the_defect_or_described_below,_by_their_numbers_in_this_cell,_xyz_in_Å": "H 180: 0.00 0.00 0.00; In 40: 1.25 -0.63 -1.11; Ga 58: -1.37 -1.47 0.59; O 119: -1.72 -1.14 -1.21; O 73: 2.31 -0.72 0.73; O 164: 0.03 2.44 -0.99; O 99: -1.88 -0.23 1.84; O 155: 0.15 -2.48 0.98; In 31: -0.85 2.44 0.89; O 150: 0.27 0.40 -2.81; O 146: 0.27 1.63 2.40; In 21: -1.88 0.84 -2.07; O 114: -2.64 1.55 -0.12; In 14: 2.10 0.64 2.45; O 147: 3.01 0.74 -1.77; In 5: 1.49 2.19 -2.47; Ga 55: -1.10 -0.32 3.51; O 75: 2.03 -2.17 -2.21; In 4: 1.73 -2.34 2.35; O 86: 0.69 -0.83 3.69; O 102: -2.47 -3.06 0.53", "about_this_form": ["This form came from a search for H on metal, which usually isn't the lowest at this charge: in r²SCAN a hydroxyl beside a metal–metal bond is often lower."], "nuclei": [{"nucleus": "²H of atom 180", "is": "an H on metal", "neighbours_(and_how_many_O_each_metal_has)": "In at 1.79 Å (4 O), Ga at 2.09 Å (4 O); nearest O at 2.38 and 2.52 Å", "C_Q_MHz": {"r²SCAN": 0.047, "LAK": 0.049, "HSE06": 0.048}, "η": {"r²SCAN": 0.3, "LAK": 0.29, "HSE06": 0.32}}, {"nucleus": "¹⁷O of atom 164", "is": "the most changed O within 4 Å", "neighbours_(and_how_many_O_each_metal_has)": "In at 2.08 Å (6 O), In at 2.09 Å (6 O), In at 2.19 Å (6 O)", "from_the_defect_Å": 2.63, "in_the_perfect_film": "In at 2.12 Å (6 O), In at 2.17 Å (6 O), In at 2.32 Å (6 O), In at 2.38 Å (6 O)", "moved_from_there_Å": 0.28, "in_the_perfect_film_in_r²SCAN": {"C_Q_MHz": -2.87, "η": 0.48}, "C_Q_MHz": {"r²SCAN": -3.79, "LAK": -3.49, "HSE06": -4.03}, "η": {"r²SCAN": 0.63, "LAK": 0.62, "HSE06": 0.65}}, {"nucleus": "¹¹⁵In of atom 40", "is": "the nearest metal to an H on metal", "neighbours": "O at 2.05, 2.13, 2.21 and 2.33 Å; H at 1.79 Å; nearest metal In at 3.14 Å", "from_the_defect_Å": 1.79, "in_the_perfect_film": "O at 2.04, 2.09, 2.15, 2.16 and 2.44 Å; nearest metal In at 3.15 Å", "moved_from_there_Å": 0.18, "in_the_perfect_film_in_r²SCAN": {"C_Q_MHz": 222, "η": 0.24}, "C_Q_MHz": {"r²SCAN": 373, "LAK": 371, "HSE06": 390}, "η": {"r²SCAN": 0.95, "LAK": 0.96, "HSE06": 0.98}}], "other_atoms_within_4_Å": {"columns": "the atom (and its neighbours), its distance from the defect in Å, C_Q in MHz in the perfect film in r²SCAN, the same here in r²SCAN, LAK and HSE06, and η here in r²SCAN", "rows": ["Ga 58 (4 O and 1 H, was 4 O) 2.09 9.9 16.1 16.4 16.7 0.38", "O 119 (In2Ga) 2.39 4.02 3.67 3.33 3.92 0.69", "O 73 (In4) 2.52 3.03 -2.15 -2.09 -2.22 0.79", "O 99 (InGa2) 2.64 5.84 5.97 5.68 6.15 0.40", "O 155 (In2Ga) 2.67 5.75 4.86 4.48 5.12 0.34", "In 31 (6 O) 2.74 280 312 311 326 0.59", "O 150 (In4) 2.85 -2.32 -1.85 -1.64 -2.02 0.69", "O 146 (In3, was In3Ga) 2.92 2.83 -3.19 -2.92 -3.43 0.42", "In 21 (6 O) 2.92 -134 -167 -166 -177 0.94", "O 114 (In4) 3.06 -1.30 -1.51 -1.43 -1.60 0.62", "In 14 (6 O) 3.29 -154 -185 -185 -196 0.21", "O 147 (In4) 3.57 2.60 2.43 2.28 2.60 0.92", "In 5 (6 O) 3.62 -104 -130 -129 -136 0.63", "Ga 55 (4 O, was 5 O) 3.69 17.8 16.6 16.9 17.2 0.81", "O 75 (In3) 3.71 5.12 4.47 4.12 4.75 0.66", "In 4 (6 O) 3.74 -139 -114 113 -120 1.00", "O 86 (In3Ga) 3.84 4.35 4.48 4.31 4.63 0.33", "O 102 (In3Ga, was In2Ga) 3.97 5.11 3.44 3.25 3.56 0.60"]}, "run_times": ["r²SCAN ground state, with core levels and field gradients, in VASP, 2 runs (180 to 181 atoms): 496 to 533 s each on 16 vCPUs (AMD EPYC).", "LAK ground state, with core levels and field gradients, in VASP (181 atoms): 683 s on 16 vCPUs (AMD EPYC).", "HSE06 ground state, with core levels and field gradients, in VASP (181 atoms): 3,373 s on 16 vCPUs (Intel Xeon)."]}